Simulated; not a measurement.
{"series": "Guests making the same hops into vacancies of amorphous Ru₇₂B₂₈, in which only the guest changes", "guest": "Ga", "host": "amorphous Ru₇₂B₂₈", "what": "One Ga atom on a site of Ru, hopping into a vacancy of that site's element beside it. A real glass needn't diffuse by vacancies, which can close up, above all when it's warm.", "method": "Plane-wave PAW DFT in our DFT code, in neutral cells at the host's own lattice, with a Gaussian smearing of 0.1 eV and no vibrational terms. r²SCAN relaxed the atoms to about 0.025 eV/Å, and ran climbing-image elastic bands to 0.06, at the one k-point (¼, ¼, ¼) and without the program's default test that a top has only one unstable direction. Its energies are single points with a search for lower electronic states, on a shifted 2×2×2 mesh, with a smooth cutoff centred on 510 eV, and are extrapolated to no smearing. PBEsol and RPBE have the same structures, scaled to the host's volume in that functional, with no relaxation or search of their own, so a very low barrier can come out negative. They start from r²SCAN's state, or for a foreign guest from V to Ni afresh, with a moment on it.", "search": "The learned potential PET-MAD-S 1.6 tried 24 random vacancies, each with up to three of its nearest like atoms. 24 stayed open at both ends of a hop with a barrier, and each took its easiest such hop. r²SCAN ran 12 of them for the host's own atom, and these are among those that it confirmed. So they aren't a fair sample of all its sites, and probably favour that atom over a guest. A guest starts from that atom's band. The potential also relaxed three bowed paths for it, and r²SCAN ran the lowest that went another way, if that was about as low. Other neighbours' hops, and the vacancy's way back round the guest, weren't tried.", "definitions": "The substitution energy is that of exchanging a host atom for the guest, with both elements as reservoirs. It and the binding count from any lower state to which the host relaxed once its atom was put back (host_settled_by_eV). A vacancy's formation energy is against its own element too. The binding is positive where the guest makes the vacancy cheaper to form. The barrier is the path's top over its start. The activation over the host's own atom is the guest's barrier, less that atom's on the same hop and less the binding. An element's reference is its crystal, relaxed in each functional: orthorhombic (α) Ga; hexagonal close-packed Ru. A rate is (kT/h) exp(−barrier/kT), with that prefactor assumed, for a guest that is already at the start. It ignores the hop back, and so is no rate of diffusion. Neighbours lie within 0.45 Å of the sum of the two covalent radii. Charges and volumes are Bader's, and are null where the program warned of unstable basins at or beside the guest, and for Be, whose charges proved erratic. Moments are Hirshfeld's, and in a host that is otherwise no magnet a small one on the cell alone may be an artefact. atoms_near lists those within 3.6 Å of the guest, by their x, y and z from it in Å. band is at the one k-point, and gives each image's distance of the guest from its start in Å, and its energy in eV. Of the other bands, an unfinished one was usually stopped as too high, so its top is no saddle, and one to no well ends under 0.05 eV below its top. band's_warnings are the program's own codes. estimated_change_at_a_relaxed_volume_eV comes from the pressures and the bulk modulus, and isn't included in any value.", "lab_check": "This missed its check. In 16 cases in Pd–Cu–Si and Fe–Ni–B glasses, changes between guests in the main method's mean activation over the host's own atom were set against those in measured activation energies of diffusion (as tabulated by Faupel et al., Rev. Mod. Phys., 2003). They were off by a mean of 0.92 eV, or 105% of their measured size, and 20 of the 45 over 0.3 eV had the right sign. No barrier, binding, substitution energy or vacancy's energy was checked by itself.", "known_errors": "Sites differ, and one guest's barriers in one host scatter by a median 60% of their mean. A missed path leaves a barrier too high. Twice as many bowed paths from another seed moved 48 barriers by a mean of 0.000 eV (0.0% of their mean size). Going from the one k-point to the mesh moved 1309 barriers of voids and vacancies by a mean of 0.05 eV (5% of their mean size), and a 3×3×3 mesh then moved 16 voids' barriers by a mean of 0.02 eV (1% of their mean size). VASP's r²SCAN, on the same structures, differed from 23 barriers by a mean of 0.005 eV (0.5% of their mean size). The test of a top's order left 13 voids' barriers unchanged, 12 of them in metallic glasses. Three more, in trial cells of nitrides, gave no comparison, as the repeat found a lower start. No larger cell was tried.", "the_host": {"cells": "3 periodic cells with no surface, chosen from four or five for a low energy and no strong Bragg peak, though so small a cell can be partly ordered or demixed. Learned potentials quenched them from the melt (NEP89, under 1 GPa, at about 10, 40 and 600 K/ps). The learned PET-MAD-S 1.6 annealed each briefly and kept whichever of 270 or more local disturbances, swaps of unlike atoms among them, lowered it, and r²SCAN relaxed it to about zero stress. Such a glass can still settle further, and a deposited film can be more porous, less pure or crystalline.", "atoms_in_a_cell": {"B": 30, "Ru": 78}, "in_r²SCAN_without_spin": {"density_g_cm3": 10.73, "one_cell's_rough_bulk_modulus_GPa": 310, "states_at_the_Fermi_level_per_eV_and_atom": 0.76, "mean_Bader_charges_e": {"B": -0.12, "Ru": 0.05}}}, "over_the_hops": {"on_Ru_sites": {"substitution_energy_eV": {"count": 4, "mean": {"r²SCAN": -0.41, "PBEsol": -0.38, "RPBE": -0.29}, "r²SCAN's_range": [-0.84, 0.29], "r²SCAN's_standard_error": 0.27, "methods'_agreement_beyond_0.05_eV": {"on_each_member's_sign": {"agree": 4, "disagree": 0}, "on_each_pair's_order": {"agree": 5, "disagree": 0, "too_close_to_tell": 1}}}, "binding_to_the_vacancy_eV": {"count": 3, "mean": {"r²SCAN": 0.24, "PBEsol": 0.29, "RPBE": 0.24}, "r²SCAN's_range": [0.05, 0.33], "r²SCAN's_standard_error": 0.09, "methods'_agreement_beyond_0.05_eV": {"on_each_member's_sign": {"agree": 3, "disagree": 0}, "on_each_pair's_order": {"agree": 2, "disagree": 0, "too_close_to_tell": 1}}}, "barrier_eV": {"count": 2, "mean": {"r²SCAN": 0.56, "PBEsol": 0.46, "RPBE": 0.47}, "r²SCAN's_range": [0.22, 0.9], "r²SCAN's_standard_error": 0.34, "methods'_agreement_beyond_0.05_eV": {"on_each_member's_sign": {"agree": 2, "disagree": 0}, "on_each_pair's_order": {"agree": 1, "disagree": 0}}}, "activation_over_the_host's_own_atom_eV": {"count": 2, "mean": {"r²SCAN": -0.8, "PBEsol": -0.92, "RPBE": -0.8}, "r²SCAN's_range": [-1.81, 0.2], "r²SCAN's_standard_error": 1.0, "methods'_agreement_beyond_0.05_eV": {"on_each_member's_sign": {"agree": 2, "disagree": 0}, "on_each_pair's_order": {"agree": 1, "disagree": 0}}}}}, "hops": [{"hop": 1, "cell": 1, "between_sites_of": "Ru", "no_barrier": "From both sites the guest relaxed to within 1 Å of one place, so it makes no hop between them.", "no_binding": "The guest's places with and without the vacancy are 2.2 Å apart, so the difference between two sites would count as binding.", "doubts": ["At the start, the guest lies over 1 Å from its place in the hop of the host's own atom."], "substitution_energy_eV": {"r²SCAN": -0.27, "PBEsol": -0.22, "RPBE": -0.15}, "barrier_of_the_host's_own_atom_eV": {"r²SCAN": 0.53, "PBEsol": 0.41, "RPBE": 0.45}, "vacancy's_formation_energy_with_no_guest_eV": {"r²SCAN": 1.32, "PBEsol": 1.59, "RPBE": 1.26}, "in_r²SCAN": {"with_no_vacancy": {"distance_from_the_site_Å": 0.1, "neighbours": {"B": {"count": 3, "shortest_Å": 2.19, "mean_Å": 2.33}, "Ru": {"count": 9, "shortest_Å": 2.57, "mean_Å": 2.7}}, "charge_e": 0.6, "volume_Å³": 10.5, "moment_μB": 0.0}, "at_the_start": {"neighbours": {"Ru": {"count": 11, "shortest_Å": 2.62, "mean_Å": 2.87}}, "charge_e": 0.55, "volume_Å³": 13.4, "moment_μB": 0.0, "atoms_near": "Ru -1.37 1.42 -1.72; B -0.42 1.66 1.99; Ru 1.81 1.72 1.10; Ru 1.69 -1.92 1.01; Ru -1.12 -1.26 -2.17; Ru 1.41 1.87 -1.54; Ru 0.55 -0.26 2.77; Ru 2.86 -0.22 -0.62; Ru 1.21 -0.53 -2.66; B 1.85 -2.04 -1.21; Ru -0.20 3.03 0.31; B -0.22 -2.40 1.87; Ru -0.72 -2.99 -0.16; Ru -2.87 -1.10 -0.25; B -1.92 -2.04 1.35; B -2.29 2.68 -0.34"}}}, {"hop": 2, "cell": 1, "between_sites_of": "Ru", "no_barrier": "From both sites the guest relaxed to within 1 Å of one place, so it makes no hop between them.", "substitution_energy_eV": {"r²SCAN": -0.8, "PBEsol": -0.73, "RPBE": -0.69}, "binding_to_the_vacancy_eV": {"r²SCAN": 0.05, "PBEsol": 0.2, "RPBE": 0.08}, "barrier_of_the_host's_own_atom_eV": {"r²SCAN": 0.56, "PBEsol": 0.57, "RPBE": 0.46}, "vacancy's_formation_energy_with_no_guest_eV": {"r²SCAN": 1.85, "PBEsol": 2.08, "RPBE": 1.79}, "in_r²SCAN": {"with_no_vacancy": {"distance_from_the_site_Å": 0.2, "neighbours": {"B": {"count": 1, "shortest_Å": 2.45, "mean_Å": 2.45}, "Ru": {"count": 9, "shortest_Å": 2.54, "mean_Å": 2.68}}, "charge_e": 0.52, "volume_Å³": 11.2, "moment_μB": 0.0}, "at_the_start": {"neighbours": {"B": {"count": 2, "shortest_Å": 2.43, "mean_Å": 2.44}, "Ru": {"count": 8, "shortest_Å": 2.53, "mean_Å": 2.71}}, "charge_e": 0.55, "volume_Å³": 12.4, "moment_μB": 0.0, "atoms_near": "B -1.06 -1.75 -1.30; B -1.69 -0.13 -1.76; Ru 2.18 1.10 -0.65; Ru 0.28 -1.34 2.18; Ru -1.73 0.65 1.81; Ru 0.37 -0.44 -2.56; Ru 1.32 1.32 1.85; Ru -1.91 1.75 -0.83; Ru -2.76 -1.07 -0.14; Ru -0.14 3.00 0.34; B 2.90 -0.45 0.80; B 2.33 -0.94 -2.20; Ru -1.13 -3.11 0.42; Ru 0.38 2.46 -2.37; B -0.26 0.54 3.39; B 2.28 -1.95 1.71"}}}, {"hop": 3, "cell": 2, "between_sites_of": "Ru", "doubts": ["Some of these results are doubtful; see the notes after them."], "barrier_eV": {"r²SCAN": 0.9, "PBEsol": 0.85, "RPBE": 0.8}, "end_over_start_eV": {"r²SCAN": 0.9, "PBEsol": 0.85, "RPBE": 0.81}, "substitution_energy_eV": {"r²SCAN": -0.84, "PBEsol": -0.82, "RPBE": -0.7}, "binding_to_the_vacancy_eV": {"r²SCAN": 0.33, "PBEsol": 0.36, "RPBE": 0.33}, "activation_over_the_host's_own_atom_eV": {"r²SCAN": 0.2, "PBEsol": 0.15, "RPBE": 0.13}, "barrier_of_the_host's_own_atom_eV": {"r²SCAN": 0.37, "PBEsol": 0.34, "RPBE": 0.35}, "vacancy's_formation_energy_with_no_guest_eV": {"r²SCAN": 1.36, "PBEsol": 1.6, "RPBE": 1.32}, "log10_of_the_hop's_rate_per_s": {"100 °C": {"r²SCAN": 0.7, "PBEsol": 1.4, "RPBE": 2.0, "spread": 1.3}, "400 °C": {"r²SCAN": 6.4, "PBEsol": 6.8, "RPBE": 7.1, "spread": 0.7}}, "in_r²SCAN": {"with_no_vacancy": {"distance_from_the_site_Å": 0.0, "neighbours": {"B": {"count": 1, "shortest_Å": 2.34, "mean_Å": 2.34}, "Ru": {"count": 10, "shortest_Å": 2.46, "mean_Å": 2.66}}, "charge_e": 0.53, "volume_Å³": 10.8, "moment_μB": 0.0}, "at_the_start": {"neighbours": {"B": {"count": 1, "shortest_Å": 2.28, "mean_Å": 2.28}, "Ru": {"count": 9, "shortest_Å": 2.52, "mean_Å": 2.69}}, "charge_e": 0.55, "volume_Å³": 12.0, "moment_μB": 0.0, "atoms_near": "B -1.91 0.73 -1.02; Ru 1.56 -0.66 1.87; Ru -0.44 -2.30 1.04; Ru 2.03 0.31 -1.66; Ru -0.28 1.91 -1.84; Ru 1.58 -2.12 -0.56; Ru -2.57 -0.49 0.71; Ru 2.07 1.76 0.48; Ru -1.71 2.10 0.59; Ru 0.37 1.69 2.31; B 0.08 0.12 -3.08; B -1.88 0.93 2.30; B -2.72 -0.78 -1.39; Ru -0.82 -0.57 3.22"}, "at_the_top": {"neighbours": {"B": {"count": 3, "shortest_Å": 2.32, "mean_Å": 2.36}, "Ru": {"count": 8, "shortest_Å": 2.53, "mean_Å": 2.8}}, "charge_e": 0.75, "volume_Å³": 11.6, "moment_μB": 0.0, "atoms_near": "B -1.24 1.94 0.30; B -2.28 0.57 -0.11; B 0.74 1.35 -1.85; Ru 2.24 -0.85 0.81; B -0.13 -0.08 -2.59; Ru 0.16 -1.07 2.37; Ru 0.13 -2.62 0.21; Ru 2.00 -0.44 -1.97; Ru -1.48 1.58 -1.85; Ru -1.93 0.70 2.01; Ru -2.25 -1.69 1.00; Ru 2.65 1.50 -0.36; Ru 0.36 3.12 -0.54; Ru -2.68 -0.91 -1.58; Ru -0.22 -2.17 -2.40"}, "moving_most_across_the_top": "the guest", "at_the_end": {"neighbours": {"B": {"count": 4, "shortest_Å": 2.31, "mean_Å": 2.41}, "Ru": {"count": 9, "shortest_Å": 2.54, "mean_Å": 2.81}}, "charge_e": 0.75, "volume_Å³": 11.4, "moment_μB": 0.0}, "jump_Å": 2.1, "neighbours_left_behind": 6, "other_atoms_that_moved_over_1_Å": [], "band": [[0.0, 0.0], [0.0, 0.02], [0.4, 0.18], [0.8, 0.48], [1.1, 0.69], [1.6, 0.81], [1.9, 0.81], [2.1, 0.81]], "moved_with_spin": false, "rise_in_the_cell's_pressure_from_start_to_top_GPa": -0.01, "estimated_change_at_a_relaxed_volume_eV": {"barrier": 0.0}}, "notes_on_the_results": {"doubts": ["The end lies under 0.05 eV below the top, on the band or in the single points, so the guest may fall straight back."]}}, {"hop": 4, "cell": 3, "between_sites_of": "Ru", "barrier_eV": {"r²SCAN": 0.22, "PBEsol": 0.07, "RPBE": 0.14}, "end_over_start_eV": {"r²SCAN": -0.21, "PBEsol": -0.34, "RPBE": -0.26}, "substitution_energy_eV": {"r²SCAN": 0.29, "PBEsol": 0.25, "RPBE": 0.37}, "binding_to_the_vacancy_eV": {"r²SCAN": 0.33, "PBEsol": 0.31, "RPBE": 0.31}, "activation_over_the_host's_own_atom_eV": {"r²SCAN": -1.81, "PBEsol": -1.98, "RPBE": -1.73}, "barrier_of_the_host's_own_atom_eV": {"r²SCAN": 1.7, "PBEsol": 1.74, "RPBE": 1.56}, "vacancy's_formation_energy_with_no_guest_eV": {"r²SCAN": 1.11, "PBEsol": 1.45, "RPBE": 1.13}, "log10_of_the_hop's_rate_per_s": {"100 °C": {"r²SCAN": 9.9, "PBEsol": 11.9, "RPBE": 11.0, "spread": 2.0}, "400 °C": {"r²SCAN": 11.5, "PBEsol": 12.6, "RPBE": 12.1, "spread": 1.1}}, "in_r²SCAN": {"with_no_vacancy": {"distance_from_the_site_Å": 0.3, "neighbours": {"B": {"count": 3, "shortest_Å": 2.24, "mean_Å": 2.36}, "Ru": {"count": 9, "shortest_Å": 2.47, "mean_Å": 2.65}}, "charge_e": 0.68, "volume_Å³": 9.9, "moment_μB": 0.0}, "at_the_start": {"neighbours": {"B": {"count": 3, "shortest_Å": 2.18, "mean_Å": 2.36}, "Ru": {"count": 8, "shortest_Å": 2.52, "mean_Å": 2.64}}, "charge_e": 0.65, "volume_Å³": 10.6, "moment_μB": 0.0, "atoms_near": "B -1.02 0.76 -1.77; B 1.77 1.35 0.99; B 0.05 -1.20 2.14; Ru -1.90 -0.32 1.63; Ru 1.31 -1.94 -0.98; Ru 0.40 2.24 -1.22; Ru -0.18 2.04 1.57; Ru -0.77 -2.49 0.50; Ru 2.13 -0.68 1.50; Ru -2.35 -0.92 -1.09; Ru 2.56 0.69 -0.86; B 1.44 -0.35 -2.38; B -1.58 2.54 -1.82"}, "at_the_top": {"neighbours": {"B": {"count": 1, "shortest_Å": 2.28, "mean_Å": 2.28}, "Ru": {"count": 8, "shortest_Å": 2.53, "mean_Å": 2.66}}, "charge_e": 0.6, "volume_Å³": 11.4, "moment_μB": 0.0, "atoms_near": "B -0.57 1.02 -1.95; Ru -1.77 -0.36 1.78; Ru 1.43 -1.99 -0.76; B 1.90 1.36 1.07; Ru -0.02 1.86 1.79; B 0.20 -1.17 2.30; Ru 0.74 2.31 -0.94; Ru -2.27 -1.01 -0.88; B 1.42 -0.36 -2.23; Ru -0.62 -2.52 0.70; Ru 2.67 0.54 -0.74; Ru 2.26 -0.72 1.61; B -1.29 2.70 -1.72; B -1.53 -2.90 -1.34"}, "moving_most_across_the_top": "B, 2.3 Å from the guest", "at_the_end": {"neighbours": {"B": {"count": 2, "shortest_Å": 2.26, "mean_Å": 2.35}, "Ru": {"count": 9, "shortest_Å": 2.55, "mean_Å": 2.71}}, "charge_e": 0.58, "volume_Å³": 11.3, "moment_μB": 0.0}, "jump_Å": 2.44, "neighbours_left_behind": 6, "other_atoms_that_moved_over_1_Å": ["B 1.4"], "band": [[0.0, 0.0], [0.1, 0.04], [0.2, 0.16], [0.5, 0.03], [0.8, -0.06], [1.6, 0.02], [2.0, -0.11], [2.2, -0.07], [2.3, -0.17], [2.4, -0.21], [2.4, -0.26]], "moved_with_spin": false, "rise_in_the_cell's_pressure_from_start_to_top_GPa": -0.12, "estimated_change_at_a_relaxed_volume_eV": {"barrier": 0.0}}, "notes_on_the_results": {"doubts": ["At the end, a host atom lies over 1 Å from its place in the hop of the host's own atom."]}}], "run_times": ["r²SCAN relaxations and elastic bands in our DFT code, for a hop into a vacancy, 4 runs (107 atoms): 33 to 49 s each on one H200.", "searches for lower electronic states, and single points in r²SCAN, PBEsol and RPBE, in our DFT code, 4 runs (107 atoms): 2,518 to 3,201 s each on 16 vCPUs (AMD EPYC, Intel Xeon).", "a search for paths on the learned potential PET-MAD-S 1.6, 4 runs (107 atoms): 46 to 664 s each on 4 vCPUs (AMD EPYC).", "r²SCAN relaxations and elastic bands in our DFT code, for a hop into a vacancy, 4 runs (107 atoms): 16 to 50 s each on one H100.", "searches for lower electronic states, and single points in r²SCAN, PBEsol and RPBE, in our DFT code, 10 runs (107 to 108 atoms): 31 to 113 s each on one H100.", "r²SCAN relaxations in our DFT code, of a guest on the host's site, 4 runs (108 atoms): 132 to 230 s each on 8 vCPUs (AMD EPYC 9755).", "r²SCAN relaxation of an element's crystal in our DFT code, 2 runs (2 to 4 atoms): 12 to 23 s each on 8 vCPUs (AMD EPYC).", "PBEsol relaxation of an element's crystal in our DFT code, 2 runs (2 to 4 atoms): 9 to 18 s each on 8 vCPUs (AMD EPYC).", "RPBE relaxation of an element's crystal in our DFT code, 2 runs (2 to 4 atoms): 8 to 18 s each on 8 vCPUs (AMD EPYC).", "searches for lower electronic states, and single points in r²SCAN, PBEsol and RPBE, in our DFT code, 2 runs (108 atoms): 33 to 41 s each on one H200."]}